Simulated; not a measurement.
{"series": "S adatoms on faces of Mo", "what_changes": "the face", "about": "These values are gathered from the members' own records, and the series may have further members that aren't given here. A pair of members is compared in the methods that have both. The methods disagree on it if two put it in opposite orders, each by more than any stated margin, and it's otherwise too close to tell if one is within that margin. Signs are counted likewise. A percentage is null where the mean size is within the margin. Agreement between methods doesn't show that they're right.", "quantities": [{"quantity": "barrier for hopping, in the easiest direction, in eV", "methods_and_checks": ["Plane-wave PAW in the DFT code. Sites and paths were searched on a learned potential that was corrected to each member's first method, and were converged in every semilocal one, while any hybrid's values are single points. A barrier for hopping is the highest saddle on the lowest route that was found from the adatom's lowest site to a copy of it, less that site's energy. On flat faces, mostly of metals, r²SCAN+rVV10's barriers have a median error of 26% against 87 measurements, which misses our mark of 20%."], "members": [{"member": "Mo(100)", "note": "Its own record lists a doubt.", "PBEsol": 1.09, "r²SCAN+rVV10": 1.002, "RPBE": 0.83}, {"member": "Mo(110)", "r²SCAN+rVV10": 0.716, "PBEsol": 0.688, "RPBE": 0.596}, {"member": "Mo(211)", "note": "Its own record lists a doubt.", "r²SCAN+rVV10": 0.321, "PBEsol": 0.355, "RPBE": 0.232}], "agreement": {"margin": 0.02, "all methods": {"on_each_member's_sign": {"agree": 3, "disagree": 0}, "on_each_pair's_order": {"agree": 3, "disagree": 0}}, "r²SCAN+rVV10 against PBEsol": {"on_each_member's_sign": {"agree": 3, "disagree": 0}, "on_each_pair's_order": {"agree": 3, "disagree": 0}, "mean_difference": -0.0313, "mean_absolute_difference_as_percent_of_the_mean_size": 7.0, "mean_absolute_difference_in_changes_between_members_as_percent_of_their_mean_size": 15.8}, "RPBE against PBEsol": {"on_each_member's_sign": {"agree": 3, "disagree": 0}, "on_each_pair's_order": {"agree": 3, "disagree": 0}, "mean_difference": -0.158, "mean_absolute_difference_as_percent_of_the_mean_size": 22.3, "mean_absolute_difference_in_changes_between_members_as_percent_of_their_mean_size": 22.9}}}, {"quantity": "adsorption energy, in eV", "methods_and_checks": ["Plane-wave PAW in the DFT code. Sites and paths were searched on a learned potential that was corrected to each member's first method, and were converged in every semilocal one, while any hybrid's values are single points. An adsorption energy is from the clean slab and the free atom, and is negative where the atom binds. Against 26 measured adsorption energies of metal atoms, nearly all on metals, r²SCAN+rVV10's median error is 26% (0.53 eV; always guessing the measured median gives 15%), and it binds too strongly in 21. That misses our mark of 10%."], "members": [{"member": "Mo(100)", "note": "Its own record lists a doubt.", "PBEsol": -7.306, "r²SCAN+rVV10": -6.965, "RPBE": -6.233}, {"member": "Mo(110)", "r²SCAN+rVV10": -6.488, "PBEsol": -6.652, "RPBE": -5.739}, {"member": "Mo(211)", "note": "Its own record lists a doubt.", "r²SCAN+rVV10": -6.233, "PBEsol": -6.458, "RPBE": -5.521}], "agreement": {"margin": 0.02, "all methods": {"on_each_member's_sign": {"agree": 3, "disagree": 0}, "on_each_pair's_order": {"agree": 3, "disagree": 0}}, "r²SCAN+rVV10 against PBEsol": {"on_each_member's_sign": {"agree": 3, "disagree": 0}, "on_each_pair's_order": {"agree": 3, "disagree": 0}, "mean_difference": 0.243, "mean_absolute_difference_as_percent_of_the_mean_size": 3.6, "mean_absolute_difference_in_changes_between_members_as_percent_of_their_mean_size": 20.9}, "RPBE against PBEsol": {"on_each_member's_sign": {"agree": 3, "disagree": 0}, "on_each_pair's_order": {"agree": 3, "disagree": 0}, "mean_difference": 0.974, "mean_absolute_difference_as_percent_of_the_mean_size": 14.3, "mean_absolute_difference_in_changes_between_members_as_percent_of_their_mean_size": 18.9}}}]}